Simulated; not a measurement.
{"series": "Atoms on a site of S, in monolayer WSSe", "what_changes": "what is put in", "about": "These values are gathered from the members' own records, and the series may have further members that aren't given here. A pair of members is compared in the methods that have both. The methods disagree on it if two put it in opposite orders, each by more than any stated margin, and it's otherwise too close to tell if one is within that margin. Signs are counted likewise. A percentage is null where the mean size is within the margin. Agreement between methods doesn't show that they're right.", "quantities": [{"quantity": "the neutral defect's formation energy, with every element from its own phase, in eV", "methods_and_checks": ["Plane-wave DFT, of single defects or pairs in free-standing monolayers, in cells of 72 to 252 sites at Γ, with no spin–orbit coupling. Each charge's lowest shape and spin was searched for, and charged cells are corrected to a lone defect. HSE06, r²SCAN+rVV10 and rev-vdW-DF2 are relaxed on their own lattices. The screened hybrid, whose exact exchange follows the sheet's screening, is a single point on HSE06's structure. X_Y is X on a site of Y, v a vacancy, ad an adatom and i an interstitial. The levels missed their lab check, by about 15% of the gap against 12 that were measured on substrates, and ordered those no better than chance. HSE06's type of doping was right in 24 of 26 cases. No formation energy was checked against a measurement."], "members": [{"member": "v_S", "HSE06": 3.31, "r²SCAN+rVV10": 3.35, "rev-vdW-DF2": 3.18}, {"member": "H_S", "HSE06": 3.05, "r²SCAN+rVV10": 3.09, "rev-vdW-DF2": 3.04}, {"member": "B_S", "HSE06": 4.17, "r²SCAN+rVV10": 4.11, "rev-vdW-DF2": 3.99}, {"member": "C_S", "HSE06": 3.93, "r²SCAN+rVV10": 3.77, "rev-vdW-DF2": 3.61}, {"member": "N_S", "HSE06": 2.14, "r²SCAN+rVV10": 1.75, "rev-vdW-DF2": 1.67}, {"member": "O_S", "HSE06": -0.92, "r²SCAN+rVV10": -1.24, "rev-vdW-DF2": -1.27}, {"member": "F_S", "HSE06": 0.23, "r²SCAN+rVV10": -0.09, "rev-vdW-DF2": 0.08}, {"member": "Si_S", "HSE06": 3.78, "r²SCAN+rVV10": 3.81, "rev-vdW-DF2": 3.58}, {"member": "P_S", "HSE06": 2.04, "r²SCAN+rVV10": 2.01, "rev-vdW-DF2": 1.95}, {"member": "Cl_S", "HSE06": 1.79, "r²SCAN+rVV10": 1.47, "rev-vdW-DF2": 1.5}, {"member": "Ti_S", "HSE06": 3.09, "r²SCAN+rVV10": 3.31, "rev-vdW-DF2": 3.27}, {"member": "Cu_S", "HSE06": 3.87, "r²SCAN+rVV10": 4.21, "rev-vdW-DF2": 3.92}, {"member": "Ge_S", "HSE06": 3.85, "r²SCAN+rVV10": 3.87, "rev-vdW-DF2": 3.56}, {"member": "As_S", "HSE06": 2.35, "r²SCAN+rVV10": 2.31, "rev-vdW-DF2": 2.22}, {"member": "Se_S", "HSE06": 0.34, "r²SCAN+rVV10": 0.4, "rev-vdW-DF2": 0.44}, {"member": "Br_S", "HSE06": 2.19, "r²SCAN+rVV10": 2.15, "rev-vdW-DF2": 2.15}, {"member": "Sn_S", "HSE06": 3.54, "r²SCAN+rVV10": 3.53, "rev-vdW-DF2": 3.28}, {"member": "Sb_S", "HSE06": 2.79, "r²SCAN+rVV10": 2.8, "rev-vdW-DF2": 2.65}, {"member": "Te_S", "HSE06": 1.11, "r²SCAN+rVV10": 1.2, "rev-vdW-DF2": 1.18}, {"member": "I_S", "HSE06": 2.72, "r²SCAN+rVV10": 2.72, "rev-vdW-DF2": 2.64}, {"member": "W_S", "HSE06": 6.89, "r²SCAN+rVV10": 7.01, "rev-vdW-DF2": 6.79}, {"member": "Au_S", "HSE06": 3.76, "r²SCAN+rVV10": 3.91, "rev-vdW-DF2": 3.64}], "agreement": {"margin": 0.1, "all methods": {"on_each_member's_sign": {"agree": 21, "disagree": 0, "too_close_to_tell": 1}, "on_each_pair's_order": {"agree": 213, "disagree": 1, "too_close_to_tell": 17}}, "r²SCAN+rVV10 against HSE06": {"on_each_member's_sign": {"agree": 21, "disagree": 0, "too_close_to_tell": 1}, "on_each_pair's_order": {"agree": 216, "disagree": 1, "too_close_to_tell": 14}, "mean_difference": -0.0259, "mean_absolute_difference_as_percent_of_the_mean_size": 4.5, "mean_absolute_difference_in_changes_between_members_as_percent_of_their_mean_size": 11.1}, "rev-vdW-DF2 against HSE06": {"on_each_member's_sign": {"agree": 21, "disagree": 0, "too_close_to_tell": 1}, "on_each_pair's_order": {"agree": 213, "disagree": 0, "too_close_to_tell": 18}, "mean_difference": -0.134, "mean_absolute_difference_as_percent_of_the_mean_size": 6.1, "mean_absolute_difference_in_changes_between_members_as_percent_of_their_mean_size": 10.1}}}, {"quantity": "the (+1/0) level, in eV above the middle of each method's own gap", "methods_and_checks": ["Plane-wave DFT, of single defects or pairs in free-standing monolayers, in cells of 72 to 252 sites at Γ, with no spin–orbit coupling. Each charge's lowest shape and spin was searched for, and charged cells are corrected to a lone defect. HSE06, r²SCAN+rVV10 and rev-vdW-DF2 are relaxed on their own lattices. The screened hybrid, whose exact exchange follows the sheet's screening, is a single point on HSE06's structure. X_Y is X on a site of Y, v a vacancy, ad an adatom and i an interstitial. The levels missed their lab check, by about 15% of the gap against 12 that were measured on substrates, and ordered those no better than chance. HSE06's type of doping was right in 24 of 26 cases. No formation energy was checked against a measurement."], "members": [{"member": "v_S", "note": "HSE06's gap is 2.24 eV.", "HSE06": -1.38, "screened hybrid": -1.34}, {"member": "H_S", "note": "HSE06's gap is 2.24 eV.", "HSE06": -0.39, "screened hybrid": -0.36, "r²SCAN+rVV10": -0.35, "rev-vdW-DF2": -0.33}, {"member": "B_S", "note": "HSE06's gap is 2.24 eV.", "HSE06": -1.14, "screened hybrid": -1.1, "r²SCAN+rVV10": -1.04, "rev-vdW-DF2": -1.01}, {"member": "C_S", "note": "HSE06's gap is 2.24 eV.", "HSE06": -1.35, "screened hybrid": -1.31, "r²SCAN+rVV10": -1.22}, {"member": "N_S", "note": "HSE06's gap is 2.24 eV.", "HSE06": -1.17, "screened hybrid": -1.13, "r²SCAN+rVV10": -1.02, "rev-vdW-DF2": -1.01}, {"member": "O_S", "note": "No such level was found in or near the gap."}, {"member": "F_S", "note": "HSE06's gap is 2.24 eV.", "HSE06": -0.02, "screened hybrid": 0.03, "r²SCAN+rVV10": 0.04, "rev-vdW-DF2": 0.03}, {"member": "Si_S", "note": "HSE06's gap is 2.24 eV.", "HSE06": -1.31, "screened hybrid": -1.26, "r²SCAN+rVV10": -1.17}, {"member": "P_S", "note": "HSE06's gap is 2.24 eV. At the charge +1 the carrier is lower when spread over the cell in HSE06 and r²SCAN+rVV10, where a higher state that holds it is counted.", "HSE06": -1.46, "screened hybrid": -1.41, "r²SCAN+rVV10": -1.27, "rev-vdW-DF2": -1.25}, {"member": "Cl_S", "note": "HSE06's gap is 2.24 eV.", "HSE06": 0.4, "screened hybrid": 0.4, "r²SCAN+rVV10": 0.4, "rev-vdW-DF2": 0.35}, {"member": "Ti_S", "note": "HSE06's gap is 2.24 eV.", "HSE06": -0.64, "screened hybrid": -0.64, "r²SCAN+rVV10": -0.65, "rev-vdW-DF2": -0.74}, {"member": "Cu_S", "note": "HSE06's gap is 2.24 eV.", "HSE06": -0.31, "screened hybrid": -0.32, "r²SCAN+rVV10": -0.31, "rev-vdW-DF2": -0.3}, {"member": "Ge_S", "note": "HSE06's gap is 2.24 eV.", "HSE06": -1.05, "screened hybrid": -1.06, "r²SCAN+rVV10": -1.03, "rev-vdW-DF2": -0.92}, {"member": "As_S", "note": "HSE06's gap is 2.24 eV. The defect overlaps its images, so this value depends on the cell's size. In r²SCAN+rVV10 it moves by -0.16 eV from Γ to the zone's boundary.", "HSE06": -1.33, "screened hybrid": -1.29, "r²SCAN+rVV10": -1.18, "rev-vdW-DF2": -1.13}, {"member": "Se_S", "note": "No such level was found in or near the gap."}, {"member": "Br_S", "note": "HSE06's gap is 2.24 eV.", "HSE06": 0.39, "screened hybrid": 0.38, "r²SCAN+rVV10": 0.38, "rev-vdW-DF2": 0.33}, {"member": "Sn_S", "note": "HSE06's gap is 2.24 eV.", "HSE06": -0.8, "screened hybrid": -0.79, "r²SCAN+rVV10": -0.78, "rev-vdW-DF2": -0.71}, {"member": "Sb_S", "note": "HSE06's gap is 2.24 eV.", "HSE06": -1.24, "screened hybrid": -1.19, "r²SCAN+rVV10": -1.14, "rev-vdW-DF2": -1.1}, {"member": "Te_S", "note": "No such level was found in or near the gap."}, {"member": "I_S", "note": "HSE06's gap is 2.24 eV.", "HSE06": 0.35, "screened hybrid": 0.33, "r²SCAN+rVV10": 0.33, "rev-vdW-DF2": 0.27}, {"member": "W_S", "note": "HSE06's gap is 2.24 eV.", "HSE06": -0.36, "screened hybrid": -0.31, "r²SCAN+rVV10": -0.31, "rev-vdW-DF2": -0.33}, {"member": "Au_S", "note": "HSE06's gap is 2.24 eV.", "HSE06": -0.12, "screened hybrid": -0.11, "r²SCAN+rVV10": -0.11, "rev-vdW-DF2": -0.13}], "agreement": {"margin": 0.1, "all methods": {"on_each_member's_sign": {"agree": 18, "disagree": 0, "too_close_to_tell": 1}, "on_each_pair's_order": {"agree": 145, "disagree": 0, "too_close_to_tell": 26}}, "screened hybrid against HSE06": {"on_each_member's_sign": {"agree": 18, "disagree": 0, "too_close_to_tell": 1}, "on_each_pair's_order": {"agree": 149, "disagree": 0, "too_close_to_tell": 22}, "mean_difference": 0.0237, "mean_absolute_difference_as_percent_of_the_mean_size": 3.6, "mean_absolute_difference_in_changes_between_members_as_percent_of_their_mean_size": 3.8}, "r²SCAN+rVV10 against HSE06": {"on_each_member's_sign": {"agree": 17, "disagree": 0, "too_close_to_tell": 1}, "on_each_pair's_order": {"agree": 132, "disagree": 0, "too_close_to_tell": 21}, "mean_difference": 0.0622, "mean_absolute_difference_as_percent_of_the_mean_size": 8.7, "mean_absolute_difference_in_changes_between_members_as_percent_of_their_mean_size": 10.3}, "rev-vdW-DF2 against HSE06": {"on_each_member's_sign": {"agree": 15, "disagree": 0, "too_close_to_tell": 1}, "on_each_pair's_order": {"agree": 106, "disagree": 0, "too_close_to_tell": 14}, "mean_difference": 0.0569, "mean_absolute_difference_as_percent_of_the_mean_size": 13.5, "mean_absolute_difference_in_changes_between_members_as_percent_of_their_mean_size": 15.7}}}, {"quantity": "the (0/-1) level, in eV above the middle of each method's own gap", "methods_and_checks": ["Plane-wave DFT, of single defects or pairs in free-standing monolayers, in cells of 72 to 252 sites at Γ, with no spin–orbit coupling. Each charge's lowest shape and spin was searched for, and charged cells are corrected to a lone defect. HSE06, r²SCAN+rVV10 and rev-vdW-DF2 are relaxed on their own lattices. The screened hybrid, whose exact exchange follows the sheet's screening, is a single point on HSE06's structure. X_Y is X on a site of Y, v a vacancy, ad an adatom and i an interstitial. The levels missed their lab check, by about 15% of the gap against 12 that were measured on substrates, and ordered those no better than chance. HSE06's type of doping was right in 24 of 26 cases. No formation energy was checked against a measurement."], "members": [{"member": "v_S", "note": "HSE06's gap is 2.24 eV.", "HSE06": 0.82, "screened hybrid": 0.83, "r²SCAN+rVV10": 0.83, "rev-vdW-DF2": 0.83}, {"member": "H_S", "note": "HSE06's gap is 2.24 eV.", "HSE06": 0.67, "screened hybrid": 0.68, "r²SCAN+rVV10": 0.69, "rev-vdW-DF2": 0.71}, {"member": "B_S", "note": "HSE06's gap is 2.24 eV.", "HSE06": -0.22, "screened hybrid": -0.17, "r²SCAN+rVV10": -0.14, "rev-vdW-DF2": -0.15}, {"member": "C_S", "note": "HSE06's gap is 2.24 eV.", "HSE06": 0.29, "screened hybrid": 0.27, "r²SCAN+rVV10": 0.31, "rev-vdW-DF2": 0.34}, {"member": "N_S", "note": "HSE06's gap is 2.24 eV.", "HSE06": -0.12, "screened hybrid": -0.09, "r²SCAN+rVV10": -0.05, "rev-vdW-DF2": -0.07}, {"member": "O_S", "note": "No such level was found in or near the gap."}, {"member": "F_S", "note": "HSE06's gap is 2.24 eV.", "HSE06": 1.1, "screened hybrid": 1.1, "r²SCAN+rVV10": 1.04, "rev-vdW-DF2": 0.8}, {"member": "Si_S", "note": "HSE06's gap is 2.24 eV.", "HSE06": 0.0, "screened hybrid": -0.04, "r²SCAN+rVV10": 0.0, "rev-vdW-DF2": 0.08}, {"member": "P_S", "note": "HSE06's gap is 2.24 eV.", "HSE06": -0.36, "screened hybrid": -0.32, "r²SCAN+rVV10": -0.28, "rev-vdW-DF2": -0.31}, {"member": "Cl_S", "note": "HSE06's gap is 2.24 eV. At the charge -1, r²SCAN+rVV10 has another shape or spin than HSE06, and rev-vdW-DF2 starts from that.", "HSE06": 1.25, "screened hybrid": 1.23, "r²SCAN+rVV10": 1.13, "rev-vdW-DF2": 0.95}, {"member": "Ti_S", "note": "HSE06's gap is 2.24 eV.", "HSE06": 1.01, "screened hybrid": 1.05, "r²SCAN+rVV10": 1.06, "rev-vdW-DF2": 1.05}, {"member": "Cu_S", "note": "HSE06's gap is 2.24 eV.", "HSE06": 0.68, "screened hybrid": 0.69, "r²SCAN+rVV10": 0.68, "rev-vdW-DF2": 0.7}, {"member": "Ge_S", "note": "HSE06's gap is 2.24 eV.", "HSE06": -0.06, "screened hybrid": -0.05, "r²SCAN+rVV10": -0.07, "rev-vdW-DF2": 0.06}, {"member": "As_S", "note": "HSE06's gap is 2.24 eV. In r²SCAN+rVV10 with spin–orbit coupling a carrier spreads over the cell, unlike in HSE06.", "HSE06": -0.51, "screened hybrid": -0.46, "r²SCAN+rVV10": -0.4, "rev-vdW-DF2": -0.37}, {"member": "Se_S", "note": "No such level was found in or near the gap."}, {"member": "Br_S", "note": "HSE06's gap is 2.24 eV. The defect overlaps its images, so this value depends on the cell's size. In r²SCAN+rVV10 it moves by +0.18 eV from Γ to the zone's boundary. At the charge -1, r²SCAN+rVV10 has another shape or spin than HSE06, and rev-vdW-DF2 starts from that.", "HSE06": 1.25, "screened hybrid": 1.22, "r²SCAN+rVV10": 1.15, "rev-vdW-DF2": 1.09}, {"member": "Sn_S", "note": "HSE06's gap is 2.24 eV.", "HSE06": 0.38, "screened hybrid": 0.39, "r²SCAN+rVV10": 0.37, "rev-vdW-DF2": 0.33}, {"member": "Sb_S", "note": "HSE06's gap is 2.24 eV.", "HSE06": -0.29, "screened hybrid": -0.25, "r²SCAN+rVV10": -0.23, "rev-vdW-DF2": -0.22}, {"member": "Te_S", "note": "No such level was found in or near the gap."}, {"member": "I_S", "note": "HSE06's gap is 2.24 eV.", "HSE06": 1.24, "screened hybrid": 1.21, "r²SCAN+rVV10": 1.15, "rev-vdW-DF2": 1.07}, {"member": "W_S", "note": "HSE06's gap is 2.24 eV. At the charge -1, r²SCAN+rVV10 has another shape or spin than HSE06, and rev-vdW-DF2 starts from that.", "HSE06": 0.71, "screened hybrid": 0.7, "r²SCAN+rVV10": 0.67, "rev-vdW-DF2": 0.54}, {"member": "Au_S", "note": "HSE06's gap is 2.24 eV.", "HSE06": 0.84, "screened hybrid": 0.86, "r²SCAN+rVV10": 0.85, "rev-vdW-DF2": 0.84}], "agreement": {"margin": 0.1, "all methods": {"on_each_member's_sign": {"agree": 16, "disagree": 0, "too_close_to_tell": 3}, "on_each_pair's_order": {"agree": 146, "disagree": 0, "too_close_to_tell": 25}}, "screened hybrid against HSE06": {"on_each_member's_sign": {"agree": 16, "disagree": 0, "too_close_to_tell": 3}, "on_each_pair's_order": {"agree": 156, "disagree": 0, "too_close_to_tell": 15}, "mean_difference": 0.00895, "mean_absolute_difference_as_percent_of_the_mean_size": 4.0, "mean_absolute_difference_in_changes_between_members_as_percent_of_their_mean_size": 4.7}, "r²SCAN+rVV10 against HSE06": {"on_each_member's_sign": {"agree": 16, "disagree": 0, "too_close_to_tell": 3}, "on_each_pair's_order": {"agree": 151, "disagree": 0, "too_close_to_tell": 20}, "mean_difference": 0.00421, "mean_absolute_difference_as_percent_of_the_mean_size": 8.0, "mean_absolute_difference_in_changes_between_members_as_percent_of_their_mean_size": 10.6}, "rev-vdW-DF2 against HSE06": {"on_each_member's_sign": {"agree": 16, "disagree": 0, "too_close_to_tell": 3}, "on_each_pair's_order": {"agree": 149, "disagree": 0, "too_close_to_tell": 22}, "mean_difference": -0.0216, "mean_absolute_difference_as_percent_of_the_mean_size": 16.0, "mean_absolute_difference_in_changes_between_members_as_percent_of_their_mean_size": 20.4}}}]}